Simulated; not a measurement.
{"formula": "Mg2Au2Sb", "space_group": "P4/mbm", "property": "Mössbauer parameters", "of": {"nucleus": "197Au"}, "method": {"name": "r²SCAN", "program": "dft", "known_error": "Those of linear gold(I) were 11 to 38% too small, and those of square-planar gold(III) up to 1.9 mm/s off, most of all where the measured one is near zero."}, "notes": ["Spin–orbit coupling is left out, which can move the gradients at and beside Au and Sb. In our tests it moved some heavy elements' by next to nothing, and Bi's in Bi₂Se₃ by over half.", "The line was fitted to shifts from −1.47 to +2.45 mm/s, so one outside that range may be further off."], "structure": {"cell": {"a": 7.747, "c": 3.292}, "sites": [["Mg", "4g", 0.1602, 0.6602, 0], ["Au", "4h", 0.3667, 0.8667, 0.5], ["Sb", "2b", 0, 0, 0.5]], "relaxed_in": "r²SCAN", "starting_structure": "a calculated one from the Alexandria database"}, "values": {"sites": {"Au": {"isomer_shift_mm_per_s": null, "quadrupole_splitting_mm_per_s": -1.16, "Vzz_1e21_V_per_m2": -10.9, "asymmetry": 0.21, "Vzz_axis": "at right angles to c (towards a neighbouring Au)"}}}, "ground_state": {"method": "r²SCAN", "program": "dft", "energy_above_hull_meV_per_atom": 111, "magnetic_order": "none"}, "notes_on_the_results": {"notes": ["The parameters are for atoms at rest. Velocities are for the γ ray of 77.3 keV. The splitting has the sign of eQVzz, for the ground level's tabulated quadrupole moment Q of +547 mb (Stone, IAEA, INDC(NDS)-0833, 2021).", "At Au the isomer shift comes out as +4.73 mm/s.", "By Löwdin's projections in the DFT code, Au's d orbitals hold 9.79 electrons, and dxy + dx²−y² − (dxz + dyz)/2 − dz² is +0.01, with z along the axis of Vzz. These counts move charge from anions to cations, so they compare only between sites with like neighbours, and to about 0.03 electron. A positive imbalance makes Vzz more positive, but uneven p orbitals, which aren't counted, often outweigh it.", "The isomer shift is against a source in Pt, from the density at the nucleus by a straight line that is fitted to the measured shifts of 12 sites. It misses those by nearly a fifth of their range, so the shift isn't given as a value."]}, "run_times": {"this_property": ["r²SCAN single point with electric field gradients (10 atoms, 2,106 k-points): 2.0 min on 4 vCPUs (Intel Xeon).", "r²SCAN single point with electric field gradients on a coarser k-mesh as a check (10 atoms, 980 k-points): 37 s on 4 vCPUs (Intel Xeon).", "r²SCAN single point (10 atoms, 450 k-points): 20 s on 4 vCPUs (AMD EPYC).", "Together these used 12 vCPU-minutes."]}}